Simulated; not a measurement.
{"property": "how strain changes a hop's barrier", "host": "bixbyite Sc2O3", "formula": "Sc2O3", "defect": "an interstitial Ru", "symbol": "Ru_i", "method": "Plane-wave PAW DFT, in a supercell of 160 sites with one k-point away from Γ, Gaussian smearing of 0.01 eV and no symmetry, at 0 K and without vibrations, dispersion or spin–orbit coupling. The starts are the lowest form and the highest saddle of the lowest path for long-range travel that a search with elastic bands had found in r²SCAN, without strain and with an older build. r²SCAN relaxed the atoms to 0.005 eV/Å without strain, and to 0.01 at each strain of the series. The saddle, to twice those forces, came from a minimum-mode search that tested its curvature and order once but not its ends, and was mostly followed by relaxations across that mode and our own Newton steps along it. HSE06 and PBEsol each moved the atoms again, without strain. Each method has its own lattice and elastic constants, and its cutoff's middle is 570 eV in r²SCAN, 510 eV in HSE06 and 510 eV in PBEsol. Each relaxed cell was searched for lower electronic states, with an open shell's net spin held. A strained one starts from the unstrained structure and magnetic order, so another form may come lower under strain. Dipoles come from the stress less the perfect supercell's, averaged over the defect's own symmetry. Charged formation energies have Kumagai and Oba's correction, with r²SCAN's static permittivity and its slope in the strain. Their dipoles take the band edge's own slope, in place of the program's estimated offset. A barrier is a plain difference of energies.", "known_error": "This kind missed its check against measurements. The main methods missed five measured migration volumes, all small, by 93% of their mean size on average. Only one was in a host with a gap, germanium, where r²SCAN has the right sign but over twice the size. No saddle's anisotropy was checked. A migration volume can depend on the supercell's size, mostly in oxides and Ge. In r²SCAN a larger supercell changed 13 of 77 migration volumes by over 10% and 0.5 Å³, with a median of 19% among those. Ten of them were among the 32 in oxides, and two among the five in Ge.", "definitions": "Strain and stress are positive in tension. The conventional cell's a lies along x and its b in the plane of x and y, and tensors are listed as xx, yy, zz, yz, xz and xy. The elastic dipole is minus the formation energy's slope in the strain, with the atoms' chemical potentials fixed. The relaxation volume is that energy's slope in the pressure, where 1 Å³ is 6.24 meV/GPa. It's the crystal's change of volume at a fixed number of sites. An atom's listed neighbours are only its nearest, and may leave out bonds that are over about a tenth longer. A charged defect's values depend on where its electrons go, and have the Fermi level tied to the valence band's top unless they name the conduction band. Where a strain splits either edge, dipoles and slopes take its mean. The barrier is the saddle's energy over the lowest form's, which needn't lie beside it, and leaves out the defect's formation. The migration dipole is the saddle's less the mean over the lowest form's orientations, and a positive migration volume means that pressure raises the barrier. Under biaxial strain the crystal is a film on the named plane with a free face, and under uniaxial stress a bar along the named direction with free sides, both by linear elasticity. Slopes are for the printed orientation under each equivalent plane or direction. The series takes at each sign the one that lowers the energy most, as if the defect could turn, and does so for the form and the saddle separately, so it gives the easiest copy of this hop, which needn't be enough for long-range travel. The barrier's slopes hold only while a strain splits the lowest form's orientations by less than kT.", "notes": ["This charge needn't be the stable one at a given Fermi level.", "The series changes the barrier by more than the margin at which the search met another form. No such rival was strained, so at the larger strains this needn't be the barrier to travel.", "All the methods share a supercell and k-point that needn't have the host's symmetry. Where an unpaired electron has nearly equal orbitals to choose from, that can pick one or turn the dipole.", "In PBEsol the program doubted the state or energy of the saddle (changed_orbitals).", "At some strains the program doubted the state or energy of the saddle (changed_orbitals)."], "host_crystal": {"space_group": "Ia-3", "a_b_c_Å": {"r²SCAN": [9.834, 9.834, 9.834], "HSE06": [9.825, 9.825, 9.825], "PBEsol": [9.788, 9.788, 9.788]}, "volume_per_atom_Å3": {"r²SCAN": 11.89, "HSE06": 11.85, "PBEsol": 11.72}, "bulk_modulus_GPa": {"r²SCAN": 182, "HSE06": 182, "PBEsol": 179}, "elastic_constants_in_r²SCAN_GPa": {"C11": 288, "C12": 129, "C44": 93}, "band_gap_eV": {"r²SCAN": 4.44, "HSE06": 5.71, "PBEsol": 3.86}, "gap_under_pressure_meV_per_GPa": {"r²SCAN": 8.3, "HSE06": 8.1, "PBEsol": 6.1}}, "lowest_form": {"charge": 1, "net_spin_μB": 1, "structure_in_r²SCAN": {"point_group_within_0.04_Å": "-1", "in_words": "One Ru lies between the sites, with 4 O at 2.12 Å, 2 O at 2.33 Å and 6 Sc at 2.62 to 2.64 Å. The largest moments, in μB, are 0.75 on Ru.", "nearest_atoms_Å": ["Ru 0.00 0.00 0.00", "O 1.05 -1.44 1.15", "O 1.12 -1.05 -1.46", "O -1.12 1.05 1.46", "O -1.05 1.44 -1.15", "O -1.61 -1.21 -1.16", "O 1.61 1.21 1.16", "Sc -0.05 -2.59 -0.38", "Sc -2.60 0.32 -0.03", "Sc 0.05 2.59 0.38", "Sc 2.60 -0.32 0.03", "Sc -0.39 -0.02 -2.61", "Sc 0.39 0.02 2.61"]}, "Bader_charges_and_volumes_in_r²SCAN": "Ru +0.60 e and 14.2 Å³; the perfect host's O -1.40 e and 14.1 Å³; the perfect host's Sc +2.10 e and 8.6 Å³", "elastic_dipole_eV": {"r²SCAN": [11.8, 11.8, 13.4, 2.4, 3.1, 3.2], "HSE06": [11.4, 11.5, 13.2, 2.5, 3.1, 3.0], "PBEsol": [11.3, 11.4, 12.5, 2.1, 2.6, 3.3]}, "relaxation_volume_Å3": {"r²SCAN": 10.8, "HSE06": 10.6, "PBEsol": 10.5}, "relaxation_volume_with_the_Fermi_level_at_the_conduction_band_Å3": {"r²SCAN": 12.1, "HSE06": 11.9, "PBEsol": 11.5}}, "saddle": {"charge": 1, "net_spin_μB": 1, "structure_in_r²SCAN": {"point_group_within_0.04_Å": "1", "in_words": "One Ru lies between the sites, with 4 O at 2.02 to 2.28 Å, 3 Sc at 2.50 to 2.74 Å and 1 Sc at 2.92 Å. One Sc lies between the sites, with 4 O at 1.99 to 2.14 Å and 1 Ru at 2.50 Å. A site of Sc, which in the perfect crystal has 6 neighbours at a mean 2.12 Å, is empty, with 1 O at 1.71 Å, 1 O at 1.93 Å and 4 O at 2.36 to 2.56 Å from its middle. The host's other largest moves are O by 0.46 Å, O by 0.41 Å, O by 0.40 Å and O by 0.32 Å. The largest moments, in μB, are 0.84 on Ru.", "nearest_atoms_Å": ["Sc -0.98 0.44 -0.48", "Ru 1.14 -0.46 0.52", "O -0.92 -1.05 1.06", "O 0.73 1.20 -1.28", "O -1.72 -1.08 -1.54", "O -1.54 1.61 1.04", "O 1.45 1.26 1.53", "O 1.13 -1.72 -1.17", "O 3.26 -0.85 1.22", "Sc 2.68 -2.53 -0.09", "Sc 2.30 0.06 2.94", "Sc 2.28 -0.07 -2.14"]}, "Bader_charges_and_volumes_in_r²SCAN": "Ru +0.64 e and 15.3 Å³; Sc +1.90 e and 9.1 Å³", "elastic_dipole_eV": {"r²SCAN": [4.8, 14.4, 19.2, 6.7, 3.3, -3.0], "HSE06": [4.6, 14.3, 19.5, 6.9, 3.3, -3.7], "PBEsol": [4.4, 13.3, 18.5, 6.3, 2.6, -3.2]}, "relaxation_volume_Å3": {"r²SCAN": 11.2, "HSE06": 11.2, "PBEsol": 10.8}, "relaxation_volume_with_the_Fermi_level_at_the_conduction_band_Å3": {"r²SCAN": 12.6, "HSE06": 12.5, "PBEsol": 11.8}}, "hop": {"largest_moves_between_its_ends": "Ru by (-0.7, -1.2, 1.0) Å", "barrier_eV": {"r²SCAN": 2.02, "HSE06": 2.08, "PBEsol": 2.08}, "migration_dipole_eV": {"r²SCAN": [-7.5, 2.1, 6.8, 6.7, 3.3, -3.0], "HSE06": [-7.5, 2.3, 7.5, 6.9, 3.3, -3.7], "PBEsol": [-7.4, 1.6, 6.7, 6.3, 2.6, -3.2]}, "migration_volume_Å3": {"r²SCAN": 0.4, "HSE06": 0.7, "PBEsol": 0.3}, "slopes_of_the_barrier": {"meV_per_%_of_biaxial_strain": {"(0 0 1)": {"r²SCAN": 116, "HSE06": 118, "PBEsol": 120}, "(0 1 0)": {"r²SCAN": 25, "HSE06": 19, "PBEsol": 21}, "(1 0 0)": {"r²SCAN": -156, "HSE06": -163, "PBEsol": -151}}, "meV_per_%_of_strain_under_uniaxial_stress": {"[1 1 0]": {"r²SCAN": 81, "HSE06": 91, "PBEsol": 86}, "[1 -1 0]": {"r²SCAN": 7, "HSE06": -1, "PBEsol": 5}, "[1 0 -1]": {"r²SCAN": 50, "HSE06": 48, "PBEsol": 40}, "[1 0 1]": {"r²SCAN": -31, "HSE06": -34, "PBEsol": -25}, "[0 1 -1]": {"r²SCAN": 23, "HSE06": 23, "PBEsol": 21}, "[0 1 1]": {"r²SCAN": -142, "HSE06": -147, "PBEsol": -136}}}, "classical_rates_with_an_assumed_prefactor_of_1e13_per_s": {"at_400_°C": {"log10_of_hops_per_s": {"r²SCAN": -2.1, "HSE06": -2.6, "PBEsol": -2.6}, "factor_at_1_GPa_of_pressure": {"r²SCAN": 0.96, "HSE06": 0.93, "PBEsol": 0.97}, "range_of_the_methods_in_decades": 0.5}}}, "agreement_of_the_methods": "Each of the defect's volumes and slopes has 3 methods. Of the 13 that aren't close to zero, they agree on every sign, and their range is a median 8% of the largest size.", "series_in_r²SCAN": {"hydrostatic_pressure": {"volume_change_%": [-1.5, 0.0, 1.5], "pressure_GPa": [2.83, 0.0, -2.64], "lowest_form": {"mean_distance_from_Ru_to_its_6_nearest_O_Å": [2.184, 2.192, 2.2]}, "saddle": {"mean_distance_from_Ru_to_its_3_nearest_O_Å": [2.101, 2.11, 2.119]}, "barrier_eV": [2.023, 2.018, 2.009]}, "biaxial_strain_on_(0 0 1)_unless_another_is_named": {"strain_%": [-2.0, -1.0, 0.0, 1.0, 2.0], "stress_GPa": [-6.42, -3.11, 0.0, 2.92, 5.64], "volume_change_per_unit_strain": 1.1, "lowest_form": {"plane": ["(0 0 1)", "(0 0 1)", null, "(0 1 0)", "(0 1 0)"], "mean_distance_from_Ru_to_its_6_nearest_O_Å": [2.181, 2.186, 2.192, 2.198, 2.204]}, "saddle": {"plane": ["(0 0 1)", "(0 0 1)", null, "(1 0 0)", "(1 0 0)"], "mean_distance_from_Ru_to_its_3_nearest_O_Å": [2.098, 2.104, 2.11, 2.11, 2.112]}, "barrier_eV": [1.778, 1.91, 2.018, 1.862, 1.691]}, "uniaxial_stress_along_[1 1 0]_unless_another_is_named": {"strain_%": [-1.0, 0.0, 1.0], "stress_GPa": [-2.34, 0.0, 2.25], "volume_change_per_unit_strain": 0.42, "lowest_form": {"direction": ["[1 -1 0]", null, "[1 0 1]"], "mean_distance_from_Ru_to_its_6_nearest_O_Å": [2.188, 2.192, 2.198]}, "saddle": {"direction": ["[1 1 0]", null, "[0 1 1]"], "mean_distance_from_Ru_to_its_3_nearest_O_Å": [2.108, 2.11, 2.108]}, "barrier_eV": [1.974, 2.018, 1.913]}}, "run_times": ["r²SCAN relaxation and search for lower states of the perfect supercell, in the DFT code (160 atoms): 311 s on 8 vCPUs (AMD EPYC).", "r²SCAN relaxation and search for lower states, in the DFT code (161 atoms): 768 s on 8 vCPUs (AMD EPYC 9755).", "r²SCAN relaxations and searches for lower states under strain of the perfect supercell, in the DFT code, 8 runs (160 atoms): 551 to 1,122 s each on 8 vCPUs (AMD EPYC).", "r²SCAN relaxations and searches for lower states under strain, in the DFT code (161 atoms): 4,811 s on 8 vCPUs (AMD EPYC 9755).", "r²SCAN saddle search and search for lower states, in the DFT code (161 atoms): 5,453 s on 8 vCPUs (AMD EPYC 9755).", "r²SCAN saddle searches and searches for lower states under strain, in the DFT code (161 atoms): 12,572 s on 8 vCPUs (AMD EPYC).", "HSE06 relaxation and search for lower states of the perfect supercell, in the DFT code (160 atoms): 33 s on one H200.", "HSE06 relaxation and search for lower states, in the DFT code (161 atoms): 40 s on one H100.", "HSE06 saddle search and search for lower states, in the DFT code (161 atoms): 53 s on one H100.", "PBEsol relaxation and search for lower states of the perfect supercell, in the DFT code (160 atoms): 114 s on 8 vCPUs (AMD EPYC).", "PBEsol relaxation and search for lower states, in the DFT code (161 atoms): 347 s on 8 vCPUs (AMD EPYC 9755).", "PBEsol saddle search and search for lower states, in the DFT code (161 atoms): 4,887 s on 8 vCPUs (AMD EPYC 9755)."]}